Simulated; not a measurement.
{"formula": "Sr2TmNbO6", "space_group": "Imm2", "property": "band gap", "method": {"name": "HSE06, without phonons or spin–orbit coupling", "program": "our DFT code"}, "notes": ["Real 4f levels can lie within the gap, and absorb light below it.", "The remaining notes are on the crystal's structure and ground state.", "Tm is calculated as trivalent, with its 4f electrons held in the core, so their moment and levels are left out. Its PAW file is pslibrary's, regenerated with an added f projector that was set by agreement with VASP.", "Tm's empty 4f level may really lie below the conduction band, and narrow the gap."], "structure": {"cell": {"a": 5.847, "b": 8.267, "c": 5.883}, "sites": [["Sr", "4d", 0, 0.2506, 0], ["Tm", "2a", 0, 0, 0.4759], ["Nb", "2b", 0, 0.5, 0.4731], ["O", "4c", 0.2538, 0, 0.1974], ["O", "4c", 0.2684, 0, 0.7201], ["O", "4d", 0, 0.2611, 0.4546]], "relaxed_in": "r²SCAN", "starting_structure": "a calculated one from the Materials Project"}, "values": {"band_gap_eV": 4.54, "gap_type": "direct", "valence_top_at": "Γ", "conduction_bottom_at": "Γ", "least_direct_gap_eV": 4.54}, "ground_state": {"method": "r²SCAN", "program": "our DFT code", "energy_above_hull_meV_per_atom": 53, "band_gap_eV": 3.55, "magnetic_order_without_4f_moments": "none"}, "notes_on_the_results": {"notes": ["The remaining notes are on the crystal's structure and ground state.", "The crystal's relaxation began in space group Pnn2 with 20 atoms in the primitive cell, and ended within 0.03 Å of the higher symmetry of space group Imm2.", "The crystal lies 53 meV per atom above another structure of this formula, one built by analogy with a form of Sr₂LuNbO₆, in space group P2_1/c."], "on_the_method": {"known_error": "In our tests on 35 oxides of early transition metals to which it gave over 4 eV, HSE06's gap was always wider than the measured one, mostly an edge of absorption, by 1.0 eV on average."}}, "run_times": {"this_property": ["Our DFT code, HSE06 single point with band energies (10 atoms, 48 k-points, bands at 2 k-points): 33 s on 16 vCPUs (AMD EPYC)."]}}